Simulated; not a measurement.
{"series": "S crossing amorphous W–N", "what_changes": "the share of N", "about": "These values are gathered from the members' own records, and the series may have further members that aren't given here. A pair of members is compared in the methods that have both. The methods disagree on it if two put it in opposite orders, each by more than any stated margin, and it's otherwise too close to tell if one is within that margin. Signs are counted likewise. A percentage is null where the mean size is within the margin. Agreement between methods doesn't show that they're right.", "quantities": [{"quantity": "the solution energy at a cell's lowest site, from the element's gas (or diamond, or α-boron), in eV"}, {"quantity": "the activation energy of permeation: the highest saddle on the lowest endless chain, from the element's gas (or diamond, or α-boron), in eV", "methods_and_checks": ["Plane-wave PAW DFT in VASP 6.6.1, as means over periodic cells of 100 to 120 atoms that learned potentials quenched. The learned potential PET-MAD-S 1.6 mapped the guest's sites and hops. r²SCAN chose among them, and relaxed the lowest site and the highest saddle. PBEsol and RPBE are single points on those structures, scaled to their own volumes of the host, and may themselves prefer others. No value includes vibrations, and the search can miss a lower site or chain. Between the cells of one glass, the activation energy of diffusion has a standard deviation of about 15%. The solution energy's is 0.06 eV for H in alloys and 0.2 eV in nitrides and carbides (of a typical 0.4 eV), 0.2 to 0.3 eV for N, O and F (about 10%), 0.3 to 0.4 eV for B, C and Cl (35 to 50%), and 0.2, 0.45 and 0.7 eV for He, S and Ar (about 20%). Br's is 0.7 eV, as large as its typical value. A smaller difference between two hosts may be chance. This sort of case hasn't been checked against measurements. For H in metallic glasses, the same calculation mostly gave barriers that were too high, by 30 to 80%, and too low a D."], "members": [{"member": "amorphous W₂N", "note": "The mean activation energies are over only 2 of the 3 cells. Its record lists doubts.", "PBEsol": 1.65, "RPBE": 2.34}, {"member": "amorphous WN", "note": "Its record lists doubts.", "PBEsol": 3.26, "RPBE": 3.83}]}, {"quantity": "the activation energy of diffusion: the highest saddle on the lowest endless chain, over the lowest site, in eV", "methods_and_checks": ["Plane-wave PAW DFT in VASP 6.6.1, as means over periodic cells of 100 to 120 atoms that learned potentials quenched. The learned potential PET-MAD-S 1.6 mapped the guest's sites and hops. r²SCAN chose among them, and relaxed the lowest site and the highest saddle. PBEsol and RPBE are single points on those structures, scaled to their own volumes of the host, and may themselves prefer others. No value includes vibrations, and the search can miss a lower site or chain. Between the cells of one glass, the activation energy of diffusion has a standard deviation of about 15%. The solution energy's is 0.06 eV for H in alloys and 0.2 eV in nitrides and carbides (of a typical 0.4 eV), 0.2 to 0.3 eV for N, O and F (about 10%), 0.3 to 0.4 eV for B, C and Cl (35 to 50%), and 0.2, 0.45 and 0.7 eV for He, S and Ar (about 20%). Br's is 0.7 eV, as large as its typical value. A smaller difference between two hosts may be chance. This sort of case hasn't been checked against measurements. For H in metallic glasses, the same calculation mostly gave barriers that were too high, by 30 to 80%, and too low a D."], "members": [{"member": "amorphous W₂N", "note": "The mean activation energies are over only 2 of the 3 cells. Its record lists doubts.", "PBEsol": 3.65, "RPBE": 3.51}, {"member": "amorphous WN", "note": "Its record lists doubts.", "PBEsol": 4.55, "RPBE": 4.51}], "agreement": {"margin": 0.05, "all methods": {"on_each_member's_sign": {"agree": 2, "disagree": 0}, "on_each_pair's_order": {"agree": 1, "disagree": 0}}}}]}